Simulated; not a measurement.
{"formula": "SrLaAgSe3", "space_group": "Pnma", "property": "effective masses", "method": {"name": "r²SCAN+rVV10 without spin–orbit coupling or phonons, as the bare bands' conductivity masses, averaged over each edge's carriers at 300 K", "program": "The DFT code and BoltzTraP2 26.3.1", "known_error": "In our tests against HSE06 with spin–orbit coupling, r²SCAN's mean masses were 8% off for the electrons of 12 semiconductors and 13% off for the holes of nine, which were mostly too light."}, "notes": ["A carrier's mass is the harmonic mean over directions.", "The distance to the next band is the least at one k-point, among the states within 0.1 eV of the edge.", "The remaining notes are on the crystal's structure and ground state.", "r²SCAN+rVV10 puts Cu's and Ag's filled d levels too high, so such a compound's gap is typically 0.6 to 1.1 eV too narrow, and can close."], "structure": {"cell": {"a": 13.958, "b": 4.255, "c": 11.247}, "sites": [["Ag", "4c", 0.0029, 0.25, 0.0849], ["Sr", "4c", 0.2736, 0.25, 0.5411], ["La", "4c", 0.484, 0.25, 0.8263], ["Se", "4c", 0.1175, 0.25, 0.8815], ["Se", "4c", 0.149, 0.25, 0.2388], ["Se", "4c", 0.3892, 0.25, 0.0654]], "relaxed_in": "r²SCAN+rVV10", "starting_structure": "a calculated one from the Open Quantum Materials Database"}, "values": {"electron_mass_mₑ": 0.92, "electron_masses_by_direction_mₑ": {"along b": 0.42, "along a": 1.3, "along c": 6.1}, "electron_density_of_states_mass_mₑ": 1.5, "effective_density_of_conduction_states_at_300_K_per_cm3": 4.8e+19, "conduction_bottom_at": "Γ", "distance_to_the_next_conduction_band_eV": 0.0, "hole_mass_mₑ": 1.0, "hole_masses_by_direction_mₑ": {"along b": 0.4, "along a": 3.9, "along c": 4.2}, "hole_density_of_states_mass_mₑ": 1.4, "effective_density_of_valence_states_at_300_K_per_cm3": 4.3e+19, "valence_top_at": "Γ", "distance_to_the_next_valence_band_eV": 0.0}, "ground_state": {"method": "r²SCAN+rVV10", "program": "dft", "energy_above_hull_meV_per_atom": 35, "magnetic_order": "none"}, "run_times": {"this_property": ["r²SCAN+rVV10 single point with band energies, 6 runs (24 atoms, 12 k-points): from 22 s (bands at 24 k-points) to 7.7 min (bands at 320 k-points) on 16 vCPUs (Intel Xeon), summing to 17 min.", "BoltzTraP2, band interpolation and Boltzmann transport (24 atoms, 9 bands, 396 irreducible k-points): 6 s on 4 vCPUs (AMD EPYC).", "Together these used 4.6 vCPU-hours."]}}